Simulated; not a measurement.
{"formula": "BiCuF6", "space_group": "Fm-3m", "property": "band gap", "method": {"name": "HSE06, without phonons or spin–orbit coupling, but for the values that name the coupling", "program": "dft", "known_error": "In our tests on 44 magnetic insulators of 3d metals, HSE06 missed the measured gap, mostly an edge of absorption, by 0.7 eV on average, and was usually too wide."}, "notes": ["Whether the gap is direct is judged in the zone of the magnetic cell, which is twice as large as the crystal's primitive cell and folds its bands.", "That is with the moments along c, and is only an estimate, since a magnet's band edges may be other states in the two methods.", "The remaining notes are on the crystal's structure and ground state.", "r²SCAN can choose the wrong magnetic order, or give one to a crystal that really has none."], "caution": "The crystal's structure or ground state is in some doubt; see the notes after the results.", "structure": {"cell": {"a": 8.218}, "sites": [["Bi", "4a", 0, 0, 0], ["Cu", "4b", 0.5, 0.5, 0.5], ["F", "24e", 0.2689, 0, 0]], "relaxed_in": "r²SCAN", "starting_structure": "a calculated one from the Open Quantum Materials Database"}, "values": {"band_gap_eV": 1.71, "gap_type": "direct", "least_direct_gap_eV": 1.71, "band_gap_with_spin_orbit_eV": 1.63}, "ground_state": {"method": "r²SCAN", "program": "dft", "energy_above_hull_meV_per_atom": 44, "band_gap_eV": 0.6, "band_gap_with_spin_orbit_eV": 0.52, "magnetic_order": "antiferromagnetic"}, "notes_on_the_results": {"notes": ["The gap with spin–orbit coupling is HSE06's, less the 0.08 eV that the coupling takes from the gap in r²SCAN on this structure.", "The coupling changes the ground state's gap, and its direct gaps on average, by so little that the bands are taken not to be inverted by it.", "The remaining notes are on the crystal's structure and ground state.", "In its magnetic order, a distortion strains the crystal by up to 0.3%, which is averaged out in the structure that is given."]}, "run_times": {"this_property": ["HSE06 single point with band energies (16 atoms, 36 k-points, bands at 2 k-points, spin-polarised): 42 s on 16 vCPUs (AMD EPYC)."]}}